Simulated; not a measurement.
{"formula": "PaRuV2O8", "space_group": "Cmmm", "property": "relaxed structure and formation energy", "method": {"name": "r²SCAN+U (U = 1 eV on V)", "program": "dft", "known_error": "On oxides and halides with a U in our tests, it missed measured formation enthalpies by 0.03 eV per atom and volumes by 1% on average."}, "notes": ["A learned potential took the relaxation's first steps, and DFT finished it. No distortion of lower symmetry was looked for, except any that an order of spins or orbitals brings, so the crystal may be unstable against one.", "The values with spin–orbit coupling rest on a further run, with no atom moved and the spins started along c. All the others leave it out. With Pa to Cm we haven't tested the coupling's effect on the formation energy against measurement, and it can differ much between functionals and between programs.", "The hull is built from a list of measured and predicted phases of these elements, in the same method. Most of those were relaxed by a learned potential and then loosely by DFT, which in a few left the potential's cell as it was.", "The energies of the metals with a U, and of O₂, F₂ and Cl₂, each have a shift that is fitted to measured formation enthalpies.", "A label such as O1 counts that element's sites, in the structure's order.", "Our list of phases has no other structure of this formula, so none was compared.", "Few compounds of Pa have been made, so a missing competing phase is likelier than usual.", "Protactinium has no stable isotope, so this crystal is radioactive.", "Its gap is called direct or indirect in the zone of the magnetic cell, which is twice as large as the crystal's primitive cell and folds its bands.", "The magnetic orders were compared without spin–orbit coupling, which is strong on Ru, and can change which is lowest.", "r²SCAN+U can choose the wrong magnetic order, or give one to a crystal that really has none."], "caution": "Some of these results are doubtful; see the notes after them.", "structure": {"cell": {"a": 6.647, "b": 6.67, "c": 6.134}, "sites": [["Pa", "2a", 0, 0, 0], ["Ru", "2d", 0, 0, 0.5], ["V", "4l", 0, 0.5, 0.2671], ["O", "4g", 0.3168, 0, 0], ["O", "4h", 0.3029, 0, 0.5], ["O", "8n", 0, 0.2188, 0.2707]], "relaxed_in": "r²SCAN+U (U = 1 eV on V)", "before_relaxation": {"source": "a calculated one from the Alexandria database", "space_group": "Cmmm", "cell": {"a": 6.748, "b": 6.846, "c": 6.139}, "sites": [["Pa", "2a", 0, 0, 0], ["Ru", "2d", 0, 0, 0.5], ["V", "4l", 0, 0.5, 0.269], ["O", "4g", 0.3179, 0, 0], ["O", "4h", 0.2922, 0, 0.5], ["O", "8n", 0, 0.2123, 0.2691]]}}, "values": {"formation_energy_eV_per_atom": -2.573, "energy_above_hull_meV_per_atom": 59, "band_gap_eV": 0.36, "gap_is_direct": false, "least_direct_gap_eV": 0.42, "density_g_per_cm3": 6.86, "volume_Å3_per_atom": 11.33, "magnetic_order": "antiferromagnetic", "kind_of_order_is_decided_in_this_method": true, "net_moment_μB_per_formula_unit": 0.0, "formation_energy_with_spin_orbit_eV_per_atom": -2.583, "band_gap_with_spin_orbit_eV": 0.35, "dimensions_of_bonding": 3, "is_polar": false, "nearest_neighbours_Å": {"V–O": 1.88, "Ru–O": 2.01, "Pa–O": 2.11}, "neighbours": {"Pa": "6 O (2 at 2.11 and 4 at 2.21 Å) [PaO₆ octahedron, angles 83 to 97°]", "Ru": "6 O (2 at 2.01 and 4 at 2.03 Å) [RuO₆ octahedron]", "V": "6 O (2 at 1.88, 2 at 1.94 and 2 at 2.04 Å) [VO₆ octahedron, angles 73 to 101°]", "O1": "2 V at 2.04 Å and 1 Pa at 2.11 Å", "O2": "2 V at 1.94 Å and 1 Ru at 2.01 Å", "O3": "1 V at 1.88 Å, 1 Ru at 2.03 Å and 1 Pa at 2.21 Å"}, "shortest_distances_of_other_pairs_Å": {"V–V": 2.86, "Pa–Ru": 3.07, "Ru–V": 3.62, "Pa–V": 3.71}, "lowest_mixture_of_other_formulas": [{"formula": "PaVO4", "space_group": "P2/c", "share_of_atoms": 0.5, "formation_energy_eV_per_atom": -3.384, "structure_is_from": "our own calculations"}, {"formula": "RuO2", "space_group": "P4_2/mnm", "share_of_atoms": 0.25, "formation_energy_eV_per_atom": -1.292, "structure_is_from": "the Materials Project"}, {"formula": "VO2", "space_group": "P2_1/c", "share_of_atoms": 0.25, "formation_energy_eV_per_atom": -2.465, "structure_is_from": "our own calculations"}], "energy_above_that_mixture_meV_per_atom": 59}, "notes_on_the_results": {"notes": ["Through its 6 O, Pa shares edges with 2 Ru, and corners with 8 V. Through its 6 O, Ru shares edges with 2 Pa, and corners with 8 V. Through its 6 O, V shares edges with 2 V, and corners with 4 Pa and 4 Ru.", "The formation energy is relative to tetragonal Pa, hcp Ru, V's fitted energy and O₂'s fitted energy.", "In its magnetic order, a distortion shifts atoms by up to 0.02 Å, which is averaged out in the structure that is given. Before that averaging, V has 6 O at 1.85 to 2.05 Å.", "Occupations of the d shells' natural orbitals, out of 1 for each spin, with U = 1 eV on V: V, majority 0.96, 0.35, 0.30, 0.29, 0.22 and minority 0.31, 0.27, 0.19, 0.16, 0.10.", "The electrons with a U may settle in several states, and this is the lowest that a search found in this cell.", "Spin–orbit coupling changes the gap by at most a third, and on average narrows the direct gaps by under a third of the least one, so the bands are taken not to be inverted by it.", "The crystal has moments on Ru, which has no U, and in our tests on such compounds the gap in r²SCAN+U was typically a third of HSE06's."]}, "run_times": {"relaxation_and_ground_state": ["The learned potential PET-OMat, first guess at the structure, which DFT may not use (12 atoms): 8 s on 4 vCPUs (AMD EPYC).", "r²SCAN+U single point, 20 runs: from 22 s (12 atoms, 96 k-points, light settings) to 98 s (24 atoms, 48 k-points, spin-polarised, light settings) on 4 vCPUs (Intel Xeon), summing to 17 min.", "r²SCAN+U single point, 6 runs (24 atoms, spin-polarised): from 16 s (48 k-points, light settings) to 58 s (128 k-points) on 16 vCPUs (Intel Xeon), summing to 3.0 min.", "r²SCAN+U search for the lowest filling of the orbitals, 2 runs (spin-polarised, light settings): 36 s (24 atoms, 12 k-points) and 90 s (12 atoms, 3×3×3 k-mesh) on 4 vCPUs (Intel Xeon).", "r²SCAN+U relaxation, 6 runs: from 23 s (12 atoms, 288 k-points, 3 steps) to 12 min (24 atoms, 72 k-points, spin-polarised, 14 steps) on 16 vCPUs (Intel Xeon), summing to 26 min.", "r²SCAN+U relaxation (12 atoms, 144 k-points, 8 steps): 1.8 min on 4 vCPUs (Intel Xeon).", "r²SCAN+U single point with band energies, 4 runs (24 atoms, spin-polarised): from 25 s (48 k-points, bands at 16 k-points) to 3.2 min (128 k-points, bands at 260 k-points) on 16 vCPUs (Intel Xeon), summing to 5.8 min.", "r²SCAN+U+SOC single point with band energies, 2 runs (24 atoms, 48 k-points): 7.6 min (bands at 16 k-points) and 45 min (with a search for the band edges over many further k-points) on 16 vCPUs (Intel Xeon).", "Together these used 25 vCPU-hours."]}}